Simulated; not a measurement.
{"formula": "Ba2CuP2", "space_group": "C2/m", "property": "orbital make-up of the electronic states", "method": {"name": "r²SCAN+rVV10, with Löwdin's projections of the states", "program": "our DFT code", "known_error": "In our tests on 61 crystals, our DFT code and VASP agreed within 0.05 eV on a centre and 1 point on a share nine times in ten, but another choice of orbitals often changes a share by 10 to 60% of itself, and typically moves a centre by 0.1 eV, or by 0.3 for an early metal's d and 0.7 for a metal's p."}, "notes": ["Our DFT code projects the states on free atoms' orbitals, made orthogonal by Löwdin's method, and our own script averages over energy, so counts and shares are approximate.", "A shell's centre is the mean energy of the middle 80% of its filled states, over all its element's atoms, and its marks are the means around their 10% and 90% points. Its count includes its share of the bonds, so a formally empty shell has one too.", "Energies are from the Fermi level, and states are counted down to −12 eV, or −17 for Ba 5p and P 3p. A shell may have gaps between its marks, so its centre is a mean and needn't be a level. Weight in a distant band can pull a mark far out, and the centre too.", "Densities of states are of both spins, and are converged to about 5%, except beside narrow peaks and in dips. Those at the Fermi level are averaged over about 0.1 eV, so beside a steep edge they take in its tail.", "The rest of the states lies in shells that aren't named, such as most elements' outer s, or in no orbital, as between the atoms. Most metals' empty p shells aren't projected on, so their neighbours' counts and shares take in part of that weight.", "The empty d shell of Ba is projected on for the shares, and not for the counts.", "The d shell of Ba is wide enough to take in part of the neighbours' states, so its weight at the Fermi level can be too high.", "These states are calculated without spin–orbit coupling, which would split Ba 5p."], "caution": "The crystal's structure or ground state is in some doubt; see the notes after the results.", "structure": {"cell": {"a": 11.561, "b": 4.235, "c": 10.975, "beta": 107.37}, "sites": [["Ba", "4i", 0.0891, 0, 0.4069], ["Ba", "4i", 0.2991, 0, 0.8548], ["Cu", "4i", 0.4296, 0, 0.1702], ["P", "4i", 0.0374, 0, 0.9141], ["P", "4i", 0.3567, 0, 0.347]], "relaxed_in": "r²SCAN+rVV10", "starting_structure": "a calculated one from the Alexandria database"}, "values": {"filled_shells": {"Ba 5p": {"electrons_per_atom": 6.0, "centre_eV": -13.84, "lower_mark_eV": -14.5, "upper_mark_eV": -12.8}, "Cu 3d": {"electrons_per_atom": 9.8, "centre_eV": -3.38, "lower_mark_eV": -4.1, "upper_mark_eV": -2.2}, "P 3p": {"electrons_per_atom": 4.6, "centre_eV": -2.68, "lower_mark_eV": -5.8, "upper_mark_eV": -1.1}}, "states_at_the_fermi_level_per_eV_per_atom": 0.024, "mean_states_per_eV_per_atom_in_ranges_from_the_fermi_level": {"−1.5 to 0 eV": 0.42, "−0.3 to 0 eV": 0.038, "0 to 0.3 eV": 0.1, "0 to 1.5 eV": 0.42}, "shares_at_the_fermi_level_percent": {"Ba 5d": 44, "P 3p": 36, "Cu 3d": 10, "the rest": 10}, "states_at_the_fermi_level_per_eV_per_atom_of_its_element": {"Ba 5d": 0.026, "Cu 3d": 0.012, "P 3p": 0.021}}, "ground_state": {"method": "r²SCAN+rVV10", "program": "our DFT code", "energy_above_hull_meV_per_atom": 27, "magnetic_order": "none"}, "notes_on_the_results": {"notes": ["Within 1.5 eV of the Fermi level the density of states, per eV and atom and averaged over about 0.1 eV, is highest (1.04) at −1.35 eV. It stays above half of that from −2.73 to −0.98 eV, which reaches beyond those 1.5 eV. Within 1.5 eV of the Fermi level it is lowest (0.019) at −0.05 eV.", "The remaining notes are on the crystal's structure and ground state.", "The ground state's bands, in r²SCAN+rVV10, touch or overlap only slightly, and that functional can close a real gap."]}, "run_times": {"this_property": ["Our DFT code, r²SCAN+rVV10 single point with density of states, 2 runs (10 atoms, 324 k-points, 2,023-point k-mesh for the density of states): 60 s each on 16 vCPUs (AMD EPYC).", "Of these, the runs added for the analysis of the shells (methods run: r²SCAN+rVV10) used 16 vCPU-minutes.", "Of these, the runs added for the analysis of the Fermi level (methods run: r²SCAN+rVV10) used 16 vCPU-minutes.", "A calculation may also rest on runs that weren't added for it."]}}